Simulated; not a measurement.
{"formula": "Cd2Br3Cl", "space_group": "Pm", "property": "band gap", "method": {"name": "HSE06, without phonons or spin–orbit coupling, but for the values that name the coupling", "program": "dft"}, "notes": ["The change that spin–orbit coupling makes to the gap is from HSE06 made self-consistent with it.", "Coordinates of k are in the reciprocal axes of the conventional cell."], "values": {"band_gap_eV": 4.09, "gap_type": "indirect", "valence_top_at": "zone-boundary point k = (0.5, 0.5, −0.5)", "conduction_bottom_at": "Γ", "least_direct_gap_eV": 4.12, "least_direct_gap_at": "Γ", "band_gap_with_spin_orbit_eV": 3.96, "gap_type_with_spin_orbit": "indirect, but nearly direct", "valence_top_with_spin_orbit_at": "near k = (0.5, 0.02, 0)", "least_direct_gap_with_spin_orbit_eV": 3.97}, "structure": {"cell": {"a": 6.824, "b": 3.946, "c": 6.606, "beta": 110.02}, "sites": [["Cd", "1a", 0, 0, 0], ["Cd", "1b", 0.4959, 0.5, 0.9986], ["Br", "1a", 0.247, 0, 0.7434], ["Br", "1a", 0.7487, 0, 0.2522], ["Br", "1b", 0.7468, 0.5, 0.7459], ["Cl", "1b", 0.2395, 0.5, 0.2255]], "relaxed_in": "r²SCAN+rVV10", "starting_structure": "a calculated one from the Open Quantum Materials Database"}, "ground_state": {"method": "r²SCAN+rVV10", "program": "dft", "energy_above_hull_meV_per_atom": 3, "band_gap_eV": 3.44, "magnetic_order": "none"}, "notes_on_the_results": {"on_the_method": {"known_error": "In our tests on ten ionic halides to which it gave 4 to 6 eV, HSE06 was 1.1 to 2.6 eV narrower than the measured band gap."}}, "run_times": {"this_property": ["HSE06 single point with band energies (6 atoms, 45 k-points, bands at 8 k-points): 9 s on 16 vCPUs (AMD EPYC).", "r²SCAN+SOC single point with band energies (6 atoms, 36 k-points, with a search for the band edges over many further k-points): 6 s on 16 vCPUs (AMD EPYC).", "HSE06+SOC single point with band energies (6 atoms, 45 k-points, bands at 2 k-points): 43 s on 16 vCPUs (AMD EPYC).", "r²SCAN single point, 2 runs (6 atoms): 9 s (54 k-points) and 10 s (240 k-points) on 4 vCPUs.", "r²SCAN single point with band energies, 2 runs (6 atoms, 54 k-points): 14 s (bands at 28 k-points) and 17 s (bands at 122 k-points) on 4 vCPUs (Intel Xeon).", "Together these used 19 vCPU-minutes."]}}